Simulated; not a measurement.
{"formula": "Tl2Au2PuSe4", "space_group": "C2/m", "property": "Bader charges", "method": {"name": "r²SCAN+rVV10, with Bader's analysis of the density", "program": "our DFT code", "known_error": "In our tests on over 100 crystals, our DFT code's and VASP's mean charges of an element differed by 0.01 e in the median, and by about 0.3 e at most, in perchlorates, where our DFT code's match a calculation with all the electrons."}, "notes": ["Sites are numbered by element in the order of the structure's list, and are given only where an element's atoms differ by 0.05 e or more.", "A Bader charge is not an oxidation state: in a salt it's usually smaller, and in an alloy it also counts how the atoms share the space.", "Our own script averages the atoms' charges, and gives any maximum of the density on a bond between two like atoms of a non-metal or metalloid to those atoms.", "The values leave out spin–orbit coupling.", "The remaining notes are on the crystal's structure and ground state.", "A partly filled 5f shell has several states in r²SCAN, and a calculation can end in one that is up to 0.1 eV per atom above the lowest, with another gap and another ranking of the magnetic orders.", "r²SCAN puts the filled 5f levels of plutonium too high and the empty ones too low, so the real gap may be much wider than r²SCAN's.", "With spin–orbit coupling a gap in r²SCAN+rVV10 is usually too narrow, so it needn't be nearer the real one than the gap without.", "r²SCAN+rVV10 can choose the wrong magnetic order, or give one to a crystal that really has none."], "caution": "The crystal's structure or ground state is in some doubt; see the notes after the results.", "structure": {"cell": {"a": 14.771, "b": 4.149, "c": 7.991, "beta": 109.57}, "sites": [["Tl", "4i", 0.135, 0, 0.5805], ["Au", "4i", 0.3239, 0, 0.0133], ["Pu", "2a", 0, 0, 0], ["Se", "4i", 0.1986, 0, 0.2126], ["Se", "4i", 0.4933, 0, 0.2442]], "relaxed_in": "r²SCAN+rVV10", "starting_structure": "a calculated one from the Alexandria database"}, "values": {"mean_charges_e": {"Tl": 0.57, "Au": -0.08, "Pu": 1.75, "Se": -0.69}, "charges_of_unlike_sites_e": {"Se1": -0.58, "Se2": -0.79}, "mean_basin_volumes_Å3": {"Tl": 29.1, "Au": 21.7, "Pu": 19.4, "Se": 27.4}}, "ground_state": {"method": "r²SCAN+rVV10", "program": "our DFT code", "energy_above_hull_meV_per_atom": 67, "magnetic_order": "antiferromagnetic"}, "notes_on_the_results": {"notes": ["The remaining notes are on the crystal's structure and ground state.", "The ground state's moments on plutonium are the spins alone, without the orbital moments that spin–orbit coupling brings. The real moments on plutonium, and their order, may be quite different, or they may vanish."]}, "run_times": {"this_property": ["Our DFT code, r²SCAN+rVV10 single point with Bader charges (18 atoms, 100 k-points, spin-polarised): 76 s on 16 vCPUs (Intel Xeon)."]}}